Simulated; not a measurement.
{"formula": "C32H16Cl2N8Sn", "space_group": "P-1", "property": "relaxed structure and formation energy", "method": {"name": "r²SCAN+rVV10", "program": "dft", "known_error": "On molecular and organic crystals with hydrogen in our tests, none with a Hubbard U, it put 14 formation energies 0.1 eV per atom below their measured enthalpies, and made volumes 5% too small, on average. Its competing phases and elements may have used any of our builds. Put on one zero, their energies agreed within 0.13 meV per atom in nine of ten, but about one magnetic run in fifty ended in another state."}, "notes": ["The values with spin–orbit coupling rest on a further run, with no atom moved. All the others leave it out.", "The hull is built from a list of measured and predicted phases of these elements, in the same method. Most of those were relaxed by a learned potential and then loosely by DFT, which in a few left the potential's cell as it was.", "The formation energy leaves out zero-point energy, which matters with so much hydrogen.", "The cohesive energy is relative to free atoms, and not to free molecules.", "An organic compound can lie far above the hull and still keep, since its bonds change only over high barriers.", "The groups are judged by their atoms' distances, and leave out bonds to metals.", "A label such as C1 counts that element's sites, in the structure's order.", "Our list of phases has no other structure of this formula, so none was compared."], "caution": "Some of these results are doubtful; see the notes after them.", "values": {"formation_energy_eV_per_atom": -0.002, "energy_above_hull_meV_per_atom": 215, "cohesive_energy_eV_per_atom": 5.57, "band_gap_eV": 1.07, "gap_is_direct": false, "least_direct_gap_eV": 1.1, "density_g_per_cm3": 1.84, "volume_Å3_per_atom": 10.76, "magnetic_order": "none", "formation_energy_with_spin_orbit_eV_per_atom": -0.001, "band_gap_with_spin_orbit_eV": 1.07, "least_direct_gap_with_spin_orbit_eV": 1.1, "covalent_groups_of_non_metals_per_formula_unit": {"C32H16N8": 1}, "dimensions_of_bonding": 0, "is_polar": false, "nearest_neighbours_Å": {"C–H": 1.08, "C–N": 1.33, "C–C": 1.38, "Sn–N": 2.05, "Sn–Cl": 2.47}, "neighbours": {"Sn": "4 N (2 at 2.05 and 2 at 2.06 Å) and 2 Cl at 2.47 Å [SnN₄Cl₂ octahedron]", "C1, C6, C7 and C10": "2 N at 1.33 to 1.37 Å and 1 C at 1.45 Å", "C2, C4, C8, C9, C13, C14, C15 and C16": "1 H at 1.08 to 1.09 Å and 2 C at 1.38 to 1.40 Å (C–C–C 118 to 121°)", "C3, C5, C11 and C12": "3 C at 1.38 to 1.45 Å", "N1 and N3": "2 C at 1.37 Å (112° apart) and 1 Sn at 2.05 to 2.06 Å", "N2 and N4": "2 C at 1.33 Å (127° apart)", "H1, H2, H3, H4, H5, H6, H7 and H8": "1 C at 1.08 to 1.09 Å", "Cl": "1 Sn at 2.47 Å"}, "lowest_mixture_of_other_formulas": [{"formula": "C", "share_of_atoms": 0.5}, {"formula": "C3H6N6", "space_group": "P2_1/c", "share_of_atoms": 0.212, "formation_energy_eV_per_atom": -0.23}, {"formula": "NH4Cl", "space_group": "P-43m", "share_of_atoms": 0.203, "formation_energy_eV_per_atom": -0.706, "structure_is_from": "the Materials Project"}, {"formula": "NH3", "space_group": "P2_13", "share_of_atoms": 0.068, "formation_energy_eV_per_atom": -0.365, "structure_is_from": "the Materials Project"}, {"formula": "Sn", "share_of_atoms": 0.017}], "energy_above_that_mixture_meV_per_atom": 215}, "structure": {"cell": {"a": 7.098, "b": 8.571, "c": 11.047, "alpha": 74.28, "beta": 79.37, "gamma": 84.19}, "sites": [["Sn", "1a", 0, 0, 0], ["C", "2i", 0.0001, 0.2161, 0.1772], ["C", "2i", 0.0312, 0.6739, 0.6232], ["C", "2i", 0.064, 0.7806, 0.6909], ["C", "2i", 0.1082, 0.7078, 0.4943], ["C", "2i", 0.1751, 0.9168, 0.6313], ["C", "2i", 0.1792, 0.003, 0.7273], ["C", "2i", 0.1844, 0.3156, 0.9726], ["C", "2i", 0.2183, 0.8428, 0.435], ["C", "2i", 0.2539, 0.9484, 0.5029], ["C", "2i", 0.2597, 0.2269, 0.7923], ["C", "2i", 0.3085, 0.4321, 0.8802], ["C", "2i", 0.3558, 0.376, 0.769], ["C", "2i", 0.3799, 0.5744, 0.886], ["C", "2i", 0.4535, 0.3976, 0.3316], ["C", "2i", 0.4763, 0.4594, 0.6631], ["C", "2i", 0.4992, 0.6589, 0.7786], ["N", "2i", 0.0752, 0.917, 0.8383], ["N", "2i", 0.1123, 0.3219, 0.091], ["N", "2i", 0.161, 0.198, 0.9143], ["N", "2i", 0.2653, 0.1402, 0.7083], ["H", "2i", 0.0527, 0.4309, 0.3291], ["H", "2i", 0.0838, 0.6287, 0.4375], ["H", "2i", 0.276, 0.8644, 0.3342], ["H", "2i", 0.3398, 0.0524, 0.4574], ["H", "2i", 0.3433, 0.6189, 0.9708], ["H", "2i", 0.3611, 0.3287, 0.4143], ["H", "2i", 0.4434, 0.2295, 0.2191], ["H", "2i", 0.4855, 0.5881, 0.4199], ["Cl", "2i", 0.2799, 0.8515, 0.0897]], "relaxed_in": "r²SCAN+rVV10", "before_relaxation": {"source": "a measured one from the Crystallography Open Database", "space_group": "P-1", "cell": {"a": 7.363, "b": 8.676, "c": 11.048, "alpha": 74.21, "beta": 80.33, "gamma": 85.47}, "sites": [["Sn", "1a", 0, 0, 0], ["C", "2i", 0, 0.2131, 0.1782], ["C", "2i", 0.035, 0.6774, 0.622], ["C", "2i", 0.0654, 0.7831, 0.6899], ["C", "2i", 0.1134, 0.7117, 0.4944], ["C", "2i", 0.1739, 0.9185, 0.632], ["C", "2i", 0.1761, 0.0047, 0.7288], ["C", "2i", 0.1803, 0.313, 0.9755], ["C", "2i", 0.2211, 0.8443, 0.4372], ["C", "2i", 0.2538, 0.95, 0.5049], ["C", "2i", 0.2548, 0.2265, 0.7954], ["C", "2i", 0.3027, 0.4294, 0.884], ["C", "2i", 0.3506, 0.3744, 0.7737], ["C", "2i", 0.3711, 0.5714, 0.8914], ["C", "2i", 0.4634, 0.4009, 0.3226], ["C", "2i", 0.469, 0.4577, 0.6694], ["C", "2i", 0.4894, 0.6544, 0.786], ["N", "2i", 0.0709, 0.9203, 0.8381], ["N", "2i", 0.1095, 0.3194, 0.0933], ["N", "2i", 0.1571, 0.1964, 0.9167], ["N", "2i", 0.2613, 0.1413, 0.7103], ["H", "2i", 0.035, 0.4126, 0.34], ["H", "2i", 0.0932, 0.6439, 0.446], ["H", "2i", 0.2722, 0.8626, 0.3519], ["H", "2i", 0.3263, 0.0384, 0.4667], ["H", "2i", 0.3389, 0.609, 0.9636], ["H", "2i", 0.3847, 0.3417, 0.3915], ["H", "2i", 0.4618, 0.2509, 0.2119], ["H", "2i", 0.4981, 0.5795, 0.403], ["Cl", "2i", 0.2695, 0.855, 0.0902]]}}, "measured": ["Measured at an unlisted temperature: a = 7.363 Å, b = 8.676 Å, c = 11.048 Å, α = 74.21°, β = 80.33° and γ = 85.47° (Acta Crystallographica C, 2003; COD 2013290). The relaxed volume is 5.1% smaller. In the measured cell, the relaxed fractional coordinates put every atom but H within 0.12 Å of its measured place, and every H within 0.29 Å. A measured place of H is often rough, above all where it was found with X-rays, which hardly see H and put it too near the atom that it is bonded to."], "notes_on_the_results": {"notes": ["DFT reaches this structure both by itself and after a learned potential has taken the relaxation's first steps. No distortion of lower symmetry was looked for, except any that an order of spins or orbitals brings, so the crystal may be unstable against one.", "Its volume ends 5% smaller than in the measured structure from which it began. The calculation leaves out thermal and zero-point expansion.", "The strongest bonds, judged by their lengths, form separate SnC₃₂N₈H₁₆Cl₂ groups, and the shortest contact between those is H–H at 2.02 Å. Between atoms other than H it is C–C at 3.17 Å.", "The formation energy is relative to grey Sn, graphite, N₂ molecules, H₂ molecules and Cl₂ molecules.", "No moments survive from a start with parallel spins.", "The band gap is indirect, from Γ to the zone-boundary point k = (0.5, 0, 0.5). The least direct gap lies at Γ. Here k is in the reciprocal axes of the conventional cell.", "In our tests on crystals of molecules, so narrow a gap in r²SCAN+rVV10 was typically 25 to 40% narrower than HSE06's, which may itself be too narrow."]}, "run_times": {"relaxation_and_ground_state": ["The learned potential PET-MAD, first guess at the structure, which DFT may not use (59 atoms): 39 s on 4 vCPUs (Intel Xeon).", "r²SCAN+rVV10 single point, 3 runs (59 atoms): from 8 s (12 k-points) to 28 s (12 k-points, spin-polarised) on 16 vCPUs, summing to 63 s.", "r²SCAN+rVV10 relaxation, 5 runs (59 atoms): from 7 s (12 k-points, 4 steps) to 32 s (72 k-points, 2 steps) on 16 vCPUs, summing to 94 s.", "r²SCAN+rVV10 single point with band energies, 3 runs (59 atoms, 18 k-points): from 18 s (bands at 15 k-points) to 21 s (bands at 95 k-points) on 16 vCPUs, summing to 58 s.", "r²SCAN+rVV10+SOC single point with band energies (59 atoms, 12 k-points, bands at 12 k-points): 29 s on 16 vCPUs (AMD EPYC).", "Together these used 68 vCPU-minutes."]}}